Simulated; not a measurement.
{"title": "On amorphous AlF₃, one Al atom takes 1 H in exchange for the surface's halide", "sort": "ligand exchange", "process": "A model of a step in thermal atomic layer etching. Materials and reagents are varied systematically, so this pair needn't be a known or workable etch.", "surface": "amorphous AlF₃. The reacting atom is one of the top Al atoms, chosen for its low coordination. It starts with 5 F as neighbours, of which 1 F is terminal.", "notation": "Each energy is that of its equation's right side less the left, so it's negative where energy is released. What isn't in square brackets is a gas.", "series": [{"series": "On fluorides and fluorinated surfaces, a metal atom takes 1 H in exchange for the surface's halide", "what_changes": "the surface", "here": "amorphous AlF₃"}, {"series": "On surfaces of AlF₃, a metal atom takes 1 H in exchange for the surface's halide", "what_changes": "the face or the site", "here": "amorphous AlF₃"}, {"series": "On amorphous AlF₃, one Al atom takes 1 of an anionic ligand in exchange for the surface's halide", "what_changes": "the ligand", "here": "H"}, {"series": "On amorphous AlF₃, one Al atom takes one H after another", "what_changes": "their number", "here": 1}], "method": {"slab": "The slab is the lowest of 16 melts that were quenched within about 25 ps by the learned potential PET-MAD with D3(BJ). Both its sides were relaxed in r²SCAN+rVV10 before its lowest atoms were held. For this record DFT relaxed all but the 46 held atoms of the slab's 104 (Al₂₆F₇₈), in a periodic cell of 11.80 by 11.80 Å at 90° (1.39 nm²) that is 30 Å high.", "dft": "Plane-wave PAW DFT in our DFT code, with a cutoff of 570 eV (around which the plane waves fade out), the Γ point alone, Gaussian smearing of 0.02 eV and a dipole correction. Each gas is one molecule in a box, at the same cutoff. Structures were converged on r²SCAN+rVV10's own forces, to 0.03 eV/Å unless a doubt says otherwise, by our optimiser, in which a learned potential only chooses the next point. Each energy is then a single point with a search for lower electronic states, magnetic ones included. The values in HSE06-D3(BJ), rev-vdW-DF2, RPBE and ωB97M-V are such single points on r²SCAN+rVV10's structures, and not those methods' own minima or saddles. RPBE has no dispersion term, so can put a state that dispersion binds, as it does a large adsorbed molecule, far too high.", "search": "Each changed surface was searched with the potential PET-MAD-S 1.6, learned from r²SCAN without spin, with D3(BJ) added, in 144 to 576 relaxations from random starts, short hot dynamics, ligands placed anew and hops of anions. Only forms in which every ligand is whole and bonded to the reacting atom, and no other metal atom has moved by over 1.6 Å, were counted. Those counts include a deeper search, from new starts and with more moves of anions, for the surface without its Al atom and 3 F. The vacancy was also searched without the limit on moves, which gained 0.1 eV at most. Molecules' shapes and spins were searched with the learned potential OrbMol-v2. DFT relaxed the lowest one or few of each, and its own lowest is given. A lower form may exist."}, "known_errors": ["This sort missed our check against the temperatures at which chlorosilanes and TiCl₄ begin to etch fluoride powders, which tests only an order. Over 17 cases, the energy of an atom's whole removal from one flat face in r²SCAN+rVV10 put 28 of 38 like pairs (74%) in the measured order, where the mark was 75% and chance gives 50%. Those cases rest on seven slabs, and no other ligand or sort of surface was tested.", "A search with twice the effort and another seed led DFT to a form of one of the changed surfaces over 0.1 eV lower in 11 of 46 repeated cases (by up to 1.33 eV). Those repeats were made without any deeper search. On halides, slabs with 1.5 to 2.1 times the atoms changed 12 cases' energies by 0.076 eV on average (2.1% of their mean size), and by at most 0.22. VASP, on the same structures and where it found the same total moments, changed 26 cases' energies by 0.035 eV on average (1.3% of their mean size), and by at most 0.18. A finer k-mesh changed 24 cases' energies by 0.007 eV on average (0.2% of their mean size), and by at most 0.08.", "With two or more ligands on the atom, one search alone can miss a far lower form. ", "Molecules and crystals passed our check of the changes between like cases, against measured or tabulated enthalpies, which include the vibrations that these energies lack. r²SCAN+rVV10's mean errors, with their shares of the enthalpies' mean size, were 0.17 eV (5%) for 19 sublimations of halides, 0.10 eV (9%) for 13 gaseous dimers and adducts, 0.31 eV (33%) for 9 gas reactions that each exchange two to four F for Cl (half of it from InF₃ alone) and 0.33 eV (35%) for 4 reactions that form gaseous acetylacetonates. In the first two groups its values mostly lie above the enthalpies. On r²SCAN+rVV10's structures the four shares were 4, 8, 50 and 52% in HSE06-D3(BJ); 11, 10, 39 and 46% in rev-vdW-DF2; 43, 42, 41 and 53% in RPBE; 4, 5, 35 and 24% in ωB97M-V.", "Energies are electronic ones, extrapolated to no smearing, with no zero-point, thermal or entropy terms and no spin–orbit coupling. They hold for this slab and coverage, and the slab's size wasn't varied for this case.", "These are differences between minima. No barrier was calculated, nor any decomposition of the ligands, and each gas is the one written molecule, though some would condense or form larger ones."], "doubts": ["An amorphous surface has many unlike sites, and this is one site of one small model."], "values": [{"quantity": "energy to take up the last ligand from its acid", "definition": "[the starting surface] + H₂ → [the surface with 1 H on its Al atom and 1 F fewer] + HF", "eV": {"r²SCAN+rVV10": 1.81, "HSE06-D3(BJ)": 1.61, "rev-vdW-DF2": 1.66, "RPBE": 1.54, "ωB97M-V": 1.69}, "agreement": "The 4 methods with dispersion agree on the sign, and span 0.20 eV, or 11% of r²SCAN+rVV10's value. RPBE, without dispersion, has the same sign as r²SCAN+rVV10."}, {"quantity": "energy for the atom to leave with its ligands", "definition": "[the surface with 1 H on its Al atom and 1 F fewer] → [the surface without its Al atom and 3 F] + AlHF₂", "eV": {"r²SCAN+rVV10": 4.2, "HSE06-D3(BJ)": 3.76, "rev-vdW-DF2": 3.54, "RPBE": 2.32, "ωB97M-V": 4.02}, "agreement": "The 4 methods with dispersion agree on the sign, and span 0.66 eV, or 16% of r²SCAN+rVV10's value. RPBE, without dispersion, has the same sign as r²SCAN+rVV10."}, {"quantity": "energy for the atom to leave as its plain halide", "definition": "[the starting surface] → [the surface without its Al atom and 3 F] + AlF₃", "eV": {"r²SCAN+rVV10": 4.39, "HSE06-D3(BJ)": 3.93, "rev-vdW-DF2": 3.69, "RPBE": 2.43, "ωB97M-V": 4.2}, "agreement": "The 4 methods with dispersion agree on the sign, and span 0.70 eV, or 16% of r²SCAN+rVV10's value. RPBE, without dispersion, has the same sign as r²SCAN+rVV10."}, {"quantity": "energy of the whole removal from this site", "definition": "[the starting surface] + H₂ → [the surface without its Al atom and 3 F] + AlHF₂ + HF", "eV": {"r²SCAN+rVV10": 6.01, "HSE06-D3(BJ)": 5.37, "rev-vdW-DF2": 5.2, "RPBE": 3.86, "ωB97M-V": 5.71}, "agreement": "The 4 methods with dispersion agree on the sign, and span 0.81 eV, or 13% of r²SCAN+rVV10's value. RPBE, without dispersion, has the same sign as r²SCAN+rVV10."}, {"quantity": "dimerisation energy of the product", "definition": "2 AlHF₂ → (AlHF₂)₂", "eV": {"r²SCAN+rVV10": -2.13, "HSE06-D3(BJ)": -1.97, "rev-vdW-DF2": -1.81, "RPBE": -1.52, "ωB97M-V": -2.0}, "agreement": "The 4 methods with dispersion agree on the sign, and span 0.32 eV, or 15% of r²SCAN+rVV10's value. RPBE, without dispersion, has the same sign as r²SCAN+rVV10."}, {"quantity": "energy to take up the last ligand from another reagent", "definition": "[the starting surface] + SiH₄ → [the surface with 1 H on its Al atom and 1 F fewer] + SiH₃F", "eV": {"r²SCAN+rVV10": 0.65, "HSE06-D3(BJ)": 0.61, "rev-vdW-DF2": 0.56, "RPBE": 0.57, "ωB97M-V": 0.58}, "agreement": "The 4 methods with dispersion agree on the sign, and span 0.09 eV, or 14% of r²SCAN+rVV10's value. RPBE, without dispersion, has the same sign as r²SCAN+rVV10."}, {"quantity": "energy of the whole removal from this site by that reagent", "definition": "[the starting surface] + SiH₄ → [the surface without its Al atom and 3 F] + AlHF₂ + SiH₃F", "eV": {"r²SCAN+rVV10": 4.86, "HSE06-D3(BJ)": 4.37, "rev-vdW-DF2": 4.1, "RPBE": 2.88, "ωB97M-V": 4.61}, "agreement": "The 4 methods with dispersion agree on the sign, and span 0.76 eV, or 16% of r²SCAN+rVV10's value. RPBE, without dispersion, has the same sign as r²SCAN+rVV10."}], "states": {"about": "All of these are r²SCAN+rVV10's, unless a key names another method. An atom's number is its place in the cell, and a bonded neighbour is any atom within about 1.3 times the sum of the covalent radii. A slab's gap and edges are those of the whole thin slab at its k-points, surface states and underside included, so they aren't the material's own. Where a molecule has no bound empty level, its LUMO is a state of its box. The dipole is the whole cell's, and is positive where its positive end is on top. Numbers differ from state to state. Positions are those of the reacting atom, its ligands and their bonded neighbours, or of the atoms around a vacancy, with the vacuum along +z.", "each": [{"state": "the starting surface", "formula": "Al₂₆F₇₈", "bonded_neighbours_Å": {"Al17": "F99 1.64, F79 1.80, F37 1.80, F102 1.83, F95 1.86"}, "bonds_that_tie_it_to_the_surface_Å": {"Al17": [1.8, 1.8, 1.83, 1.86]}, "bader_charges_e": {"Al17": 2.64}, "gap_eV": {"r²SCAN+rVV10": 6.56, "HSE06-D3(BJ)": 7.94}, "band_edges_from_the_vacuum_eV": {"r²SCAN+rVV10": {"highest_filled": -9.36, "lowest_empty": -2.8}, "HSE06-D3(BJ)": {"highest_filled": -10.57, "lowest_empty": -2.63}}, "dipole_e_Å": 0.62, "positions_Å": "Al17 8.90 16.93 15.01; F37 7.12 16.92 14.73; F79 10.69 17.07 14.83; F95 8.91 18.77 14.82; F99 8.87 16.38 16.55; F102 8.98 15.66 13.69"}, {"state": "the surface with 1 H on its Al atom and 1 F fewer", "formula": "Al₂₆HF₇₇", "bonded_neighbours_Å": {"Al17": "H104 1.55, F79 1.81, F37 1.82, F101 1.86, F95 1.88"}, "bonds_that_tie_it_to_the_surface_Å": {"Al17": [1.81, 1.82, 1.86, 1.88]}, "ligands'_bonds_to_metal_atoms_Å": ["H: H104–Al17 1.55"], "rise_from_its_starting_place_Å": 0.05, "bader_charges_e": {"Al17": 2.55, "H104": -0.73}, "gap_eV": {"r²SCAN+rVV10": 6.08, "HSE06-D3(BJ)": 6.94}, "band_edges_from_the_vacuum_eV": {"r²SCAN+rVV10": {"highest_filled": -8.6, "lowest_empty": -2.52}, "HSE06-D3(BJ)": {"highest_filled": -9.28, "lowest_empty": -2.33}}, "dipole_e_Å": 0.83, "positions_Å": "Al17 8.91 16.91 15.07; F37 7.12 16.91 14.73; F79 10.70 17.07 14.84; F95 8.91 18.77 14.82; F101 8.98 15.65 13.70; H104 8.87 16.40 16.53"}, {"state": "H₂", "formula": "H₂", "bonded_neighbours_Å": {"H1": "H2 0.74"}, "bader_charges_e": {"H1": 0.0, "H2": 0.0}}, {"state": "HF", "formula": "HF", "bonded_neighbours_Å": {"H1": "F2 0.92"}, "bader_charges_e": {"H1": 0.72, "F2": -0.72}}, {"state": "the surface without its Al atom and 3 F", "formula": "Al₂₅F₇₅", "other_starts_relaxed_by_dft_lie_higher_by_eV": [0.28, 0.29, 0.43, 0.45, 0.72], "bonded_neighbours_Å": {"F36": "Al21 1.72, Al14 1.96", "F92": "Al14 1.66", "Al10": "F100 1.73, F44 1.73, F66 1.75, F70 1.76, F59 1.83", "Al14": "F92 1.66, F35 1.85, F45 1.86, F66 1.86, F89 1.87, F36 1.96", "Al21": "F26 1.71, F36 1.72, F37 1.75, F42 1.80, F75 1.82", "Al23": "F76 1.71, F97 1.73, F59 1.74, F96 1.76, F34 1.80", "F96": "Al23 1.76, Al16 1.88", "Al16": "F30 1.63, F87 1.76, F88 1.80, F81 1.87, F96 1.88"}, "gap_eV": {"r²SCAN+rVV10": 6.15, "HSE06-D3(BJ)": 7.52}, "dipole_e_Å": 0.1, "positions_Å": "Al10 11.56 5.80 13.32; Al14 8.76 7.96 13.40; Al16 12.35 1.02 14.53; Al21 5.82 6.28 13.56; Al23 10.15 2.70 12.50; F36 7.53 6.43 13.46; F92 8.89 7.92 15.05; F96 10.89 2.07 13.97"}, {"state": "AlHF₂", "formula": "AlHF₂", "bonded_neighbours_Å": {"Al1": "H2 1.56, F4 1.64, F3 1.64"}, "bader_charges_e": {"Al1": 2.47, "H2": -0.71, "F3": -0.88, "F4": -0.88}, "homo_lumo_gap_eV": {"r²SCAN+rVV10": 7.74, "HSE06-D3(BJ)": 8.41}, "positions_Å": "Al1 7.79 8.23 8.02; H2 7.16 8.64 9.38; F3 8.86 6.99 7.92; F4 7.42 9.01 6.63"}, {"state": "AlF₃", "formula": "AlF₃", "bonded_neighbours_Å": {"Al1": "F4 1.63, F3 1.63, F2 1.63"}, "bader_charges_e": {"Al1": 2.6, "F4": -0.87}}, {"state": "(AlHF₂)₂", "formula": "Al₂H₂F₄", "bonded_neighbours_Å": {"Al1": "H2 1.55, F3 1.64, F4 1.81, F8 1.81", "Al5": "H6 1.55, F7 1.64, F4 1.81, F8 1.81"}, "bader_charges_e": {"Al1": 2.51, "Al5": 2.51, "H6": -0.73, "F8": -0.91}}, {"state": "SiH₄", "formula": "SiH₄", "bonded_neighbours_Å": {"Si1": "H2 1.48, H4 1.48, H3 1.48, H5 1.48"}, "bader_charges_e": {"Si1": 2.77, "H5": -0.69}}, {"state": "SiH₃F", "formula": "SiH₃F", "bonded_neighbours_Å": {"Si1": "H3 1.48, H2 1.48, H4 1.48, F5 1.60"}, "bader_charges_e": {"Si1": 2.96, "H4": -0.7, "F5": -0.87}}]}, "run_times": ["r²SCAN+rVV10 relaxation in our DFT code, with the learned potential PET-MAD choosing the steps, 13 runs (100 to 104 atoms): 39 to 94 s each on 16 vCPUs (AMD EPYC, Intel Xeon).", "r²SCAN+rVV10 single point in our DFT code, with a search for lower electronic states, 13 runs (100 to 104 atoms): 46 to 218 s each on 16 vCPUs (AMD EPYC, Intel Xeon).", "search for low forms with the learned potential PET-MAD and D3(BJ), 3 runs (100 to 104 atoms): 1,391 to 2,497 s each on 16 vCPUs (AMD EPYC).", "search for low forms with the learned potential PET-MAD and D3(BJ), 4 runs (100 to 104 atoms): 1,318 to 2,254 s each on 32 vCPUs (AMD EPYC).", "rev-vdW-DF2 single point in our DFT code, with a search for lower electronic states, 4 runs (100 to 104 atoms): 31 to 68 s each on 16 vCPUs (AMD EPYC).", "RPBE single point in our DFT code, with a search for lower electronic states, 4 runs (100 to 104 atoms): 21 to 107 s each on 16 vCPUs (AMD EPYC, Intel Xeon).", "HSE06-D3(BJ) single point in our DFT code, with a search for lower electronic states, 2 runs (100 to 104 atoms): 11 s each on one H200.", "ωB97M-V single point in our DFT code, with a search for lower electronic states, 2 runs (100 to 104 atoms): 31 to 33 s each on one H200.", "HSE06-D3(BJ) single point in our DFT code, with a search for lower electronic states, 2 runs (100 to 104 atoms): 17 to 24 s each on one H100.", "ωB97M-V single point in our DFT code, with a search for lower electronic states, 2 runs (100 to 104 atoms): 36 s each on one H100.", "search for a molecule's low forms with the learned potential OrbMol-v2, 7 runs (2 to 7 atoms): 13 to 25 s each on 8 vCPUs (AMD EPYC).", "r²SCAN+rVV10 relaxation of a molecule in our DFT code, with the learned potential OrbMol-v2 choosing the steps, 7 runs (2 to 8 atoms): 10 to 87 s each on 16 vCPUs (AMD EPYC, Intel Xeon).", "r²SCAN+rVV10 single point of a molecule in our DFT code, with a search for lower electronic states, 7 runs (2 to 8 atoms): 29 to 86 s each on 8 vCPUs (AMD EPYC, Intel Xeon).", "rev-vdW-DF2 single point of a molecule in our DFT code, with a search for lower electronic states, 7 runs (2 to 8 atoms): 16 to 55 s each on 8 vCPUs (AMD EPYC, Intel Xeon).", "RPBE single point of a molecule in our DFT code, with a search for lower electronic states, 7 runs (2 to 8 atoms): 8 to 28 s each on 8 vCPUs (AMD EPYC, Intel Xeon).", "HSE06-D3(BJ) single point of a molecule in our DFT code, with a search for lower electronic states, 6 runs (2 to 5 atoms): 19 to 44 s each on 8 vCPUs (AMD EPYC, Intel Xeon).", "ωB97M-V single point of a molecule in our DFT code, with a search for lower electronic states, 6 runs (2 to 5 atoms): 63 to 215 s each on 8 vCPUs (AMD EPYC, Intel Xeon).", "HSE06-D3(BJ) single point of a molecule in our DFT code, with a search for lower electronic states (8 atoms): 63 s on 16 vCPUs (Intel Xeon).", "ωB97M-V single point of a molecule in our DFT code, with a search for lower electronic states (8 atoms): 120 s on 16 vCPUs (AMD EPYC)."]}